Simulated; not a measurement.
{"material": "amorphous Sn₇₁Ge₁₅Ga₁₄ oxide", "family": "amorphous oxide semiconductors", "design": {"base": "Sn", "second": "Ge", "second_percent": 15, "third": "Ga", "third_percent": 14, "fourth": null, "fourth_percent": 0}, "nominal_atomic_percent": {"Ga": 4.78, "Ge": 5.12, "O": 65.87, "Sn": 24.23}, "method": "The learned potential PET-MAD-S 1.6 cooled 6 melts of about 99 atoms (starting temperature 3300 to 3700 K) at 72 to 82 K/ps, with its pressure corrected to DFT's, to 45% of their starting temperature, and then to 300 K in a few ps. r²SCAN+rVV10 then relaxed each glass's atoms and volume at 0 K. Springs kept the hot anions from pairing. So fast a quench leaves more disorder than a real glass has, and the composition may really crystallise or unmix. VASP then calculated the cells in r²SCAN+rVV10 at one k-point, without spin. A cell counts as relaxed if no force is over 0.15 eV/Å. A learned potential proposes how the ions follow a strain or a field, and directions in which it slides are pinned. That can leave one cell's modulus a fifth too high. The moduli are Voigt's averages, an upper bound. Neighbours are counted within 1.32 times the cation's usual distance to its three nearest anions, and their means are over the cations. The mean bond length averages each kind of bond's median. The formation energy is from the elements' crystals and molecules, whose runs had their own cutoff and k-meshes, with no correction. The electrons' responses are plain r²SCAN's. ε∞ is from our DFT code, by perturbation theory on a 3×3×3 mesh, with the cells as VASP had relaxed them. The ions' part of κ is VASP's, with Born charges from a finite field at one k-point. The spectrum is VASP's, of independent electrons on a 3×3×3 mesh, with the empty bands raised by HSE06's shift. Tauc's line is fitted where α is 30,000 to 200,000 per cm, and no gap is given where it ends well below the cells' lowest transitions. The index is at 633 nm, from our DFT code's ε∞, with that spectrum's dispersion.", "check_against_measurements": {"summary": "Against measurements on dense films and bulk glasses of oxides and oxynitrides, this method's mean error, and its root-mean-square error in a change, were: density 1% low and 5% (45 cases); Young's modulus 18% low and 21% (29 cases); index 1% high and 3% (34 cases); dielectric constant κ 3% low and 37% (76 cases); Tauc gap 13% low and 23% (31 cases, and 1 with no value). Over amorphous materials of all sorts, they were 1% high and 2% for 50 bond lengths, and 1% high and 13% for 53 coordination numbers. No formation energy or thermal conductivity was compared. Those cases had ε∞ from VASP's finite field at one k-point, so the index and κ with our DFT code's ε∞ haven't been compared with measurements.", "properties": {"density": {"bar": "met", "least_change_taken_as_resolved": "12%"}, "Young's modulus": {"bar": "missed, with an error in a change of 21% (23% among films), against a bar of 11% and 64% for predicting no change", "least_change_taken_as_resolved": "26%"}, "refractive index": {"bar": "missed, with an error in a change of 4.1% among films, against a bar of 3.5% and 19% for predicting no change", "least_change_taken_as_resolved": "7%"}, "dielectric constant κ": {"bar": "missed, with an error in a change of 37% (45% among films), against a bar of 15% and 90% for predicting no change", "least_change_taken_as_resolved": "57%"}, "mean bond length": {"bar": "missed, with an error in a change of 2.7% among films, against a bar of 2% and 22% for predicting no change", "least_change_taken_as_resolved": "4%"}, "mean coordination number": {"bar": "missed, with an error in a change of 13% (15% among films), against a bar of 10% and 69% for predicting no change", "least_change_taken_as_resolved": "17%"}}}, "density_g_per_cm3": {"mean": 6.055, "standard_error": 0.069, "cells": 6}, "youngs_modulus_gpa": {"mean": 115.151, "standard_error": 6.341, "cells": 5}, "refractive_index": {"mean": 2.068, "standard_error": 0.01, "cells": 4}, "static_dielectric_constant": {"mean": 15.654, "standard_error": 2.311, "cells": 4}, "mean_coordination": {"mean": 5.557, "standard_error": 0.047, "cells": 6}, "mean_bond_length_angstrom": {"mean": 2.019, "standard_error": 0.003, "cells": 6}, "formation_energy_ev_per_atom": {"mean": -1.743, "standard_error": 0.008, "cells": 6}, "reuss_lower_bound_on_youngs_modulus_gpa": 105.788, "neighbours": {"Ga": {"O": {"number": 4.821, "median_distance_angstrom": 1.916}}, "Ge": {"O": {"number": 4.452, "median_distance_angstrom": 1.786}}, "O": {"Ga": {"number": 0.344, "median_distance_angstrom": 1.916}, "Ge": {"number": 0.352, "median_distance_angstrom": 1.786}, "Sn": {"number": 2.181, "median_distance_angstrom": 2.073}}, "Sn": {"O": {"number": 5.938, "median_distance_angstrom": 2.073}}}, "notes_on_the_results": {"remarks": ["Cell 4 gave no elastic constants. They came out unstable, which this method's noise can cause.", "HSE06's highest filled and lowest empty levels at Γ, which may be a defect's, lie 2.52, 2.51, 2.38, 2.45 eV apart in the cells. It puts the six levels on each side of the gap 1.15 eV further apart, on average, than r²SCAN does.", "No Tauc gap is given, since the fitted line ends below the cells' lowest transitions.", "The cells' own indices are 2.078, 2.074, 2.038, 2.083, and those cells' mean density is 6.108 g/cm³."]}, "run_times": ["melt and quench on the learned potential PET-MAD-S 1.6, 6 runs (97 to 102 atoms): 2,132 to 3,638 s each on 16 vCPUs (AMD EPYC, Intel Xeon).", "r²SCAN response to a field in our DFT code, 4 runs (97 to 102 atoms): 27 to 30 s each on one H100."]}